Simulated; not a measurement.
{"formula": "Na3Bi", "space_group": "P6_3/mmc", "property": "spin–orbit splittings at the band edges", "method": {"name": "r²SCAN with spin–orbit coupling", "program": "dft", "known_error": "In our tests on 11 semiconductors with no atom heavier than tellurium, r²SCAN's split-off energies were typically 5% under the measured ones (in Carrier and Wei, arXiv:cond-mat/0403409), while its gaps are usually too narrow, and its spin splittings have had only one test against measurement (Sakano et al., arXiv:1205.3005)."}, "notes": ["The bands, and so the gap, were made self-consistent with spin–orbit coupling, with no atom moved.", "The remaining notes are on the crystal's structure and ground state.", "Without spin–orbit coupling, the gap in r²SCAN+rVV10 of a compound of Pb, Bi or Po can be far wider than the real one, as it is in PbTe and Bi₂Te₃.", "With spin–orbit coupling a gap in r²SCAN+rVV10 is usually too narrow, so it needn't be nearer the real one than the gap without."], "structure": {"cell": {"a": 5.397, "c": 9.601}, "sites": [["Na", "2b", 0, 0, 0.25], ["Na", "4f", "1/3", "2/3", 0.5832], ["Bi", "2c", "1/3", "2/3", 0.25]], "relaxed_in": "r²SCAN+rVV10", "starting_structure": "a measured one from the Crystallography Open Database"}, "values": {"r²SCAN_gap_without_the_coupling_eV": 0.31, "r²SCAN_gap_with_the_coupling_eV": 0.0}, "measured": ["Measured on Na3Bi (6-layer polytype, P63/mmc): band gap 0.07 eV (film, 3 layers, 4.5 K, scanning tunnelling spectroscopy).", "Measured on Na3Bi (P63/mmc): band gap 0.36 eV (film, 1 layer, 5 K, scanning tunnelling spectroscopy).", "Measured on Na3Bi (monolayer (single triple layer), (001) oriented, P63/mmc): band gap 0.44 eV (monolayer, film, 5 K, scanning tunnelling spectroscopy)."], "ground_state": {"method": "r²SCAN+rVV10", "program": "dft", "energy_above_hull_meV_per_atom": 0, "magnetic_order": "none"}, "notes_on_the_results": {"notes": ["With the coupling any gap is under 0.05 eV in this functional, so there are no band edges to tell of."]}, "run_times": {"this_property": ["r²SCAN single point, 2 runs (8 atoms): 7 s (196 k-points) and 10 s (75 k-points) on 4 vCPUs (AMD EPYC).", "r²SCAN single point with band energies, 2 runs (8 atoms, 144 k-points): 6 s (bands at 3 k-points) and 11 s (bands at 64 k-points) on 4 vCPUs (AMD EPYC).", "r²SCAN+SOC single point with band energies (8 atoms, 75 k-points, with a search for the band edges over many further k-points): 7 s on 16 vCPUs (AMD EPYC).", "Together these used 4.1 vCPU-minutes."]}}